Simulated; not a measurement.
{"formula": "Ca7In3O2", "space_group": "Cmmm", "property": "relaxed structure and formation energy", "method": {"name": "r²SCAN", "program": "dft", "known_error": "On alloys and other crystals with few anions or none in our tests, it missed measured formation enthalpies by 0.05 eV per atom and volumes by 1.5% on average. Its competing phases and elements may have used one too. Put on one zero, their energies agreed within 0.13 meV per atom in nine of ten, but about one magnetic run in fifty ended in another state."}, "notes": ["A learned potential took the relaxation's first steps, and DFT finished it. No distortion of lower symmetry was looked for, except any that an order of spins or orbitals brings, so the crystal may be unstable against one.", "The hull is built from a list of measured and predicted phases of these elements, in the same method. Most of those were relaxed by a learned potential and then loosely by DFT, which in a few left the potential's cell as it was.", "The states at the Fermi level are averaged over about 0.1 eV.", "A label such as Ca1 counts that element's sites, in the structure's order.", "No start had opposed spins.", "The formation energy is relative to fcc Ca, tetragonal In and O₂ molecules.", "Our list of phases has no other structure of this formula, so none was compared."], "caution": "Some of these results are doubtful; see the notes after them.", "values": {"formation_energy_eV_per_atom": -1.414, "energy_above_hull_meV_per_atom": 0, "cohesive_energy_eV_per_atom": 3.7, "band_gap_eV": 0.0, "states_at_fermi_level_per_eV_per_atom": 0.29, "unenhanced_sommerfeld_coefficient_mJ_per_K2_per_mol_of_atoms": 0.69, "density_g_per_cm3": 3.86, "volume_Å3_per_atom": 23.58, "magnetic_order": "ferromagnetic", "kind_of_order_is_decided_in_this_method": false, "net_moment_μB_per_formula_unit": 0.2, "dimensions_of_bonding": 3, "is_polar": false, "nearest_neighbours_Å": {"Ca–O": 2.33, "In–In": 3.16, "Ca–In": 3.32}, "neighbours": {"Ca1, Ca3 and Ca4": "2 O at 2.40 to 2.47 Å (177 to 180° apart), 8 Ca at 3.38 to 3.44 Å and 4 In at 3.39 to 3.55 Å", "Ca2": "1 O at 2.33 Å, 6 In (2 at 3.32 and 4 at 3.45 Å) and 6 Ca (2 at 3.37, 2 at 3.39 and 2 at 3.44 Å)", "In1": "12 Ca (4 at 3.39 and 8 at 3.44 Å) [cuboctahedron]", "In2": "2 In at 3.16 Å and 10 Ca at 3.32 to 3.55 Å [cuboctahedron]", "O": "6 Ca at 2.33 to 2.47 Å [OCa₆ octahedron]"}, "lowest_mixture_of_other_formulas": [{"formula": "Ca3InO", "space_group": "Pm-3m", "share_of_atoms": 0.833, "formation_energy_eV_per_atom": -1.575, "structure_is_from": "Alexandria"}, {"formula": "CaIn", "space_group": "I4/mmm", "share_of_atoms": 0.167, "formation_energy_eV_per_atom": -0.586, "structure_is_from": "the Materials Project"}], "energy_above_that_mixture_meV_per_atom": -4}, "structure": {"cell": {"a": 4.791, "b": 23.877, "c": 4.947}, "sites": [["Ca", "2a", 0, 0, 0], ["Ca", "4i", 0, 0.2003, 0], ["Ca", "4i", 0, 0.4001, 0], ["Ca", "4j", 0, 0.1004, 0.5], ["In", "2c", 0.5, 0, 0.5], ["In", "4j", 0, 0.2931, 0.5], ["O", "4i", 0, 0.1027, 0]], "relaxed_in": "r²SCAN", "before_relaxation": {"source": "a guess, made by putting other elements into another crystal's structure, and relaxing or resizing it with learned potentials", "space_group": "Cmmm", "cell": {"a": 4.821, "b": 23.983, "c": 4.903}, "sites": [["Ca", "2a", 0, 0, 0], ["Ca", "4i", 0, 0.1998, 0], ["Ca", "4i", 0, 0.4007, 0], ["Ca", "4j", 0, 0.099, 0.5], ["In", "2c", 0.5, 0, 0.5], ["In", "4j", 0, 0.2938, 0.5], ["O", "4i", 0, 0.1027, 0]]}}, "notes_on_the_results": {"notes": ["Its moments are too faint for the states to be ranked, so the kind of order isn't decided.", "The relaxed crystal is itself among the listed phases, one built by analogy with a form of Sr₇In₃O₂.", "DFT often gives a metal weak moments that the real one lacks, so this one's may not be real.", "Its electrons could fill whole bands, but these overlap the next by at least 1.23 eV."]}, "run_times": {"relaxation_and_ground_state": ["The learned potential PET-MAD, first guess at the structure, which DFT may not use (12 atoms): 12 s on 4 vCPUs (AMD EPYC).", "r²SCAN single point, 2 runs (12 atoms): 13 s (189 k-points, light settings) and 20 s (30 k-points, spin-polarised) on 4 vCPUs (AMD EPYC).", "r²SCAN single point, 4 runs (12 atoms, spin-polarised): from 9 s (189 k-points, light settings) to 40 s (384 k-points) on 16 vCPUs (AMD EPYC), summing to 74 s.", "r²SCAN relaxation (12 atoms, 160 k-points, spin-polarised, 8 steps): 91 s on 16 vCPUs (AMD EPYC).", "r²SCAN single point with band energies (12 atoms, 384 k-points, bands at 150 k-points, spin-polarised): 30 s on 16 vCPUs (AMD EPYC).", "Together these used 55 vCPU-minutes."]}}